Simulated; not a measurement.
{"formula": "Re2OBr8", "space_group": "P-1", "property": "magnetic ground state among collinear orders", "method": {"name": "r²SCAN+rVV10", "program": "dft", "known_error": "On oxides and halides that come out as metals without a U in our tests, it told rightly whether a magnet has a net moment or is an antiferromagnet in 25 of 44, and gave moments to 32 of 38 that have no magnetic order. Its competing phases and elements may have used any of our builds. Put on one zero, their energies agreed within 0.13 meV per atom in nine of ten, but about one magnetic run in fifty ended in another state."}, "notes": ["The moments are spins alone, and a site's is that within a sphere whose radius is about 0.4 of its atom's shortest bond. That holds only a third to three quarters of a 4d or 5d ion's spin.", "A label such as Br4 counts that element's sites, in the structure's order.", "The values with spin–orbit coupling rest on a further run, with no atom moved and the spins started along c. All the others leave it out.", "The ground state's two gaps alone don't show whether spin–orbit coupling has inverted the bands.", "Without a U, r²SCAN+rVV10 can turn an insulating oxide or halide with moments into a metal.", "The magnetic orders were compared without spin–orbit coupling, which is strong on Re, and can change which is lowest.", "r²SCAN+rVV10 can give a metal moments that are too large, or that the real one lacks, and can choose the wrong order."], "caution": "Some of these results are doubtful; see the notes after them.", "structure": {"cell": {"a": 6.713, "b": 6.866, "c": 7.303, "alpha": 74.03, "beta": 73.9, "gamma": 84.94}, "sites": [["Re", "2i", 0.0877, 0.2614, 0.9067], ["O", "1a", 0, 0, 0], ["Br", "2i", 0.1706, 0.6541, 0.2803], ["Br", "2i", 0.1911, 0.6356, 0.802], ["Br", "2i", 0.3203, 0.184, 0.1212], ["Br", "2i", 0.3563, 0.2076, 0.6222]], "relaxed_in": "r²SCAN+rVV10", "starting_structure": "a calculated one from the Alexandria database"}, "values": {"magnetic_order": "antiferromagnetic", "kind_of_order_is_decided_in_this_method": true, "net_moment_μB_per_formula_unit": 0.0, "site_moments_μB": {"Re": [0.61, -0.61], "Br4": [0.07, -0.07], "Br3": [0.04, -0.04]}, "with_spin_orbit": {"sizes_of_spin_moments_μB": {"Re": 0.56}}, "without_it_on_the_same_k_points": {"sizes_of_spin_moments_μB": {"Re": 0.61}}, "list_of_orders": [{"order": "the ground state's order (spins opposed in all of the Re–Re pairs at 3.65 Å, all at 3.86 Å, none at 6.32 Å and all at 6.59 Å)", "energy_meV_per_magnetic_atom": -56}, {"order": "spins opposed in all of the Re–Re pairs at 3.65 Å, all at 3.86 Å, none at 6.32 Å and none at 6.59 Å", "energy_meV_per_magnetic_atom": -54}, {"order": "spins opposed in all of the Re–Re pairs at 3.65 Å, none at 3.86 Å, none at 6.32 Å and all at 6.59 Å", "energy_meV_per_magnetic_atom": -53}, {"order": "spins opposed in all of the Re–Re pairs at 3.65 Å, none at 3.86 Å, all at 6.32 Å and all at 6.59 Å", "energy_meV_per_magnetic_atom": -50}, {"order": "parallel spins (0.4 μB on Re)", "energy_meV_per_magnetic_atom": 0}]}, "ground_state": {"method": "r²SCAN+rVV10", "program": "dft", "energy_above_hull_meV_per_atom": 28}, "notes_on_the_results": {"notes": ["By their coarse meshes of k-points, the list's energies can be several meV off.", "The crystal's relaxation began in space group C2/m with 11 atoms in the primitive cell, and didn't keep that symmetry.", "Spins are opposed in all of the Re–Re pairs at 3.65 Å and in all at 3.86 Å. The spins form (001) layers 1.3 to 5.5 Å apart, two up and two down. The pairs that O bridges at over 140° are Re–O–Re at 3.65 Å (180°), all opposed.", "This is the lowest state found from 35 collinear starts. The list's distances and energies, per Re, are from rougher runs with fewer k-points, on one structure close to the final one. With the two compared states relaxed and with the full k-points, this state lies 35 meV per Re below parallel spins. The list leaves out further states, from −48 up.", "Parallel spins gain 22 meV per Re by a distortion that changes the crystal's symmetry, to which an opposed order led, and the comparison allows for that."]}}